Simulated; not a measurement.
{"property": "XPS core-level shifts at a defect", "host": "monoclinic HfO₂", "formula": "HfO2", "space_group": "P2_1/c", "defect": "S on a site of O next to an interstitial N", "symbol": "S_O–N_i(-3)", "charge": -3, "series": ["Core-level shifts of N in monoclinic HfO₂", "Core-level shifts of S in monoclinic HfO₂", "Core-level shifts of the host's atoms around a guest on a site of O next to an interstitial N in monoclinic HfO₂"], "method": "Every value is calculated by DFT, and not measured, in the plane-wave PAW program VASP 6.6.1. The cell has 144 sites, on a lattice from r²SCAN in our DFT code, with one mean-value k-point, a cutoff of 410 eV and the PAW files Hf_sv_GW, N, O and S_GW. The start is the lowest state of this charge in an earlier search of many sites, shapes and spins, in r²SCAN and HSE06. Its relaxation is in the meta-GGA r²SCAN, as a closed shell. That state's bonds, charges and core levels are used to choose at most three atoms, within 5.5 Å of the defect. On that structure, r²SCAN, the screened hybrid HSE06 and the GGA PBEsol give each one's binding energy as the difference of two total energies (ΔSCF), without and with a whole core hole. Its electron leaves the cell, the valence electrons relax, and the atoms and the other core electrons are held. The hole has no spin, and there is no spin–orbit coupling. Such an energy holds a constant of the PAW file, so only its shift is given, from a reference in the same supercell. Our own code aligns each cell with the perfect one by its far atoms' core levels, and takes out the potential of a charged defect's images, as Kumagai and Oba's point charges (Phys. Rev. B 89, 195205) in the crystal's calculated static permittivity. Bader charges are from critic2, with the smooth valence density summed in the whole density's basins, so they can differ from all-electron ones. The warm-ups start from neutral atoms' density, which in a charged cell draws a harmless warning from VASP's mixer (BRMIX).", "definitions": "A positive shift is to a higher binding energy. It's that between two peaks of one sample, with one Fermi level, in the limit of few defects. A defect that moves the Fermi level also moves all the peaks together, which isn't counted. A charged defect's own potential is counted, with no screening by free carriers or by a nearby defect of the other sign. The initial-state part is from the Kohn–Sham core level in the ground state, and the screening part is the rest, which is negative where the electrons screen the hole better than at the reference. The final state is the one that an SCF with a closed shell reached, and there are no satellites, widths or intensities. Few atoms lie beside a dilute defect, so a shift doesn't show that its peak could be seen. A small v is a vacancy.", "lab_check": "This method missed its lab check, whose mark was a mean miss of 25%. On 36 shifts of a host's atom with one or two known bonds changed, r²SCAN's mean miss was 0.63 eV, or 56% of the measured shifts' mean size (59% in HSE06 and 52% in PBEsol). Of the 34 that were measured at 0.3 eV or more, it gave 33 the right sign and 1 almost no shift, but it gave the smaller shift of Si–H in silicon the wrong sign. All are lines of O, C, Si, Ge or As, so no metal's line was checked, and none was measured at a lone defect in a bulk crystal. They are of the same bond at a surface, at an interface or in a film, where its strain, screening and charge differ. Our shift was too large in 13 of the 14 where our defect was charged (mostly O–H), and too small in 15 of the 22 where it was neutral. On 6 shifts between two forms of a guest, mostly in heavily doped or implanted samples, r²SCAN's mean miss was 2.55 eV (89%), with every sign right. Most of that miss is from two shifts in SiO₂ between forms of opposite charge, which it made about 2.5 times too large.", "known_error": "In our tests in r²SCAN, a cell about twice as large moved 35 shifts at 16 charged defects by a mean 0.02 eV (1.5% of their mean size) and at most 0.08, and 12 shifts at 6 neutral ones by a mean 0.04 eV (6%) and at most 0.15, at a deep defect in silicon. A cutoff of 600 eV with harder PAW files for the light elements moved 20 shifts by a mean 0.01 eV (0.7%). Like atoms' core levels in the perfect cells differ by up to 0.04 eV, and mostly by under 0.01, so a shift of under 0.1 eV means little. Searching 61 defects again, with three times the random moves, found a lower state at 7 of their 183 stable charges (4%).", "notes": ["In our tests on a few gas molecules, the frozen core of this PAW file for S made S 2p shifts about 6% larger than all-electron ΔSCF's in PySCF.", "In our tests on a few gas molecules, this PAW file for Hf, with its frozen core, made Hf 4f shifts from the HfO₂ molecule's line about 0.3 eV (19%) larger than all-electron ΔSCF's in PySCF."], "lines": [{"line": "N 1s", "atom": "N2", "which": "the defect's own N", "neighbours_in_r²SCAN": "4 Hf at 2.06 to 2.16 Å and 3 O at 2.41 to 2.59 Å", "Bader_charge_in_r²SCAN_e": -1.62, "against": "the line of N_O(-1) in the same crystal", "shift_eV": {"r²SCAN": -0.63, "HSE06": -0.63, "PBEsol": -0.61}, "agreement_between_methods": "The three methods agree on the sign. They span 0.02 eV, or 3% of their mean size.", "parts_in_r²SCAN_eV": {"initial_state": -0.61, "screening": -0.02}, "alignment_and_images_included_in_r²SCAN_eV": -0.2, "reference_sites_in_r²SCAN": [{"neighbours": "4 Hf at 2.10 to 2.17 Å and 4 O at 2.57 to 2.70 Å", "Bader_charge_e": -1.7}]}, {"line": "S 2p", "atom": "S3", "which": "the defect's own S", "neighbours_in_r²SCAN": "3 Hf at 2.32 to 2.51 Å and 6 O at 2.66 to 2.95 Å", "Bader_charge_in_r²SCAN_e": -1.11, "against": "the line of S_O(0) in the same crystal", "shift_eV": {"r²SCAN": -0.71, "HSE06": -0.74, "PBEsol": -0.7}, "agreement_between_methods": "The three methods agree on the sign. They span 0.04 eV, or 6% of their mean size.", "parts_in_r²SCAN_eV": {"initial_state": -0.7, "screening": -0.01}, "alignment_and_images_included_in_r²SCAN_eV": -0.4, "reference_sites_in_r²SCAN": [{"neighbours": "5 Hf at 2.37 to 3.18 Å and 8 O at 2.68 to 3.00 Å", "Bader_charge_e": -1.11}]}, {"line": "Hf 4f", "atom": "Hf6", "which": "the Hf whose bonds the defect changes most, or one of several such, which is on or near a site of its own, 2.1 Å from the nearest part of the defect", "neighbours_in_r²SCAN": "5 O at 2.04 to 2.46 Å, 1 N at 2.06 Å and 1 S at 2.51 Å", "Bader_charge_in_r²SCAN_e": 2.48, "against": "the line of Hf in the perfect crystal", "shift_eV": {"r²SCAN": -1.24, "HSE06": -1.26, "PBEsol": -1.17}, "agreement_between_methods": "The three methods agree on the sign. They span 0.09 eV, or 7% of their mean size.", "parts_in_r²SCAN_eV": {"initial_state": -0.99, "screening": -0.25}, "alignment_and_images_included_in_r²SCAN_eV": -0.36, "reference_sites_in_r²SCAN": [{"neighbours": "7 O at 2.04 to 2.25 Å", "Bader_charge_e": 2.65}]}], "structure_in_r²SCAN": {"shape": "One O lies between the sites, with 3 Hf at 2.06 to 2.18 Å, 4 O at 2.40 to 2.59 Å and 1 N at 2.41 Å. One N lies between the sites, with 4 Hf at 2.06 to 2.16 Å and 3 O at 2.41 to 2.59 Å. One S lies on a 3-fold site of O, with 3 Hf at 2.32 to 2.51 Å and 6 O at 2.66 to 2.95 Å. A 3-fold site of O is empty, 1.45 Å from the O, 1.00 Å from the N and 5.14 Å from the S. Of the host's other atoms, these have drawn apart: Hf–O from 2.16 to 3.27 Å. The empty site of O is of kind 2 of 2, which has 3 Hf at 2.04 to 2.14 Å in the perfect crystal. The site of O that holds S is of kind 2 of 2, which has 3 Hf at 2.04 to 2.14 Å in the perfect crystal.", "largest_force_eV_per_Å": 0.02, "triplet_above_the_closed_shell_at_this_structure_and_k_point_eV": 3.87, "nearest_and_most_shifted_atoms": {"columns": "atom, x, y and z (Å from the defect's middle), Bader charge (e), and initial-state shift (eV; Hf 4f, N 1s, O 1s and S 2p) from its own site in the perfect crystal, or for one of the defect's own atoms from its reference", "rows": ["O1 0.784 -1.215 -2.170 -1.28 -1.40", "N2 0.002 0.003 -0.245 -1.62 -0.61", "S3 -1.125 1.898 3.308 -1.11 -0.70", "Hf4 -1.027 -1.600 -1.265 +2.58 -0.68", "Hf5 1.389 0.734 -1.649 +2.58 -0.87", "Hf6 -1.363 0.854 1.040 +2.48 -0.99", "Hf7 1.134 -1.324 1.019 +2.57 -0.81", "Hf8 1.820 -1.316 -4.083 +2.64 -0.58", "Hf9 -2.438 3.611 4.156 +2.52 -0.63", "Hf10 0.864 0.653 3.739 +2.52 -0.69", "O11 0.927 0.519 -3.820 -1.29 -0.79", "O12 -0.111 -0.299 2.194 -1.27 -0.70", "O13 -0.548 -2.487 0.604 -1.30 -0.55", "O14 -0.315 -3.474 -1.843 -1.28 -0.71", "O15 2.673 -0.262 0.010 -1.36 -0.54", "O16 2.636 -2.860 -2.804 -1.34 -0.60", "O17 3.156 -0.270 -2.591 -1.35 -0.74", "O18 -3.657 2.601 2.593 -1.31 -1.11", "O19 -3.006 -2.946 -0.131 -1.35 -0.91"]}, "references": {"N_O(-1)": "One N lies on a 4-fold site of O, with 4 Hf at 2.10 to 2.17 Å and 4 O at 2.57 to 2.70 Å. The site of O that holds N is of kind 1 of 2, which has 4 Hf at 2.14 to 2.25 Å in the perfect crystal.", "S_O(0)": "One S lies 0.70 Å from a 3-fold site of O, with 4 Hf at 2.37 to 3.05 Å and 8 O at 2.68 to 3.00 Å. The site of O that holds S is of kind 2 of 2, which has 3 Hf at 2.04 to 2.14 Å in the perfect crystal."}, "primitive_cell_Å": ["5.1136 0.0000 -0.0068", "0.0000 5.1816 0.0000", "-0.8647 0.0000 5.2237"], "supercell_matrix": [[-1, 2, -1], [1, 2, 1], [2, -1, -1]], "nearest_image_Å": 12.4}, "run_times": ["r²SCAN relaxation in VASP, with core levels and a triplet's single point, 3 runs (144 to 145 atoms): 472 to 961 s each on 16 vCPUs (AMD EPYC).", "r²SCAN relaxation of the perfect cell in VASP, with core levels and Bader charges (144 atoms): 341 s on 16 vCPUs (AMD EPYC).", "r²SCAN single point in VASP, and its Bader charges in critic2, 4 runs (144 to 145 atoms): 219 to 348 s each on 16 vCPUs (AMD EPYC, Intel Xeon).", "r²SCAN single points without a core hole and with each, in VASP, from a semilocal warm-up, 5 runs (144 to 145 atoms): 305 to 1,636 s each on 16 vCPUs (AMD EPYC, Intel Xeon).", "HSE06 single point without a core hole, in VASP, from a semilocal warm-up, 4 runs (144 to 145 atoms): 1,096 to 1,598 s each on 16 vCPUs (AMD EPYC, Intel Xeon).", "HSE06 single point with a core hole, in VASP, from a semilocal warm-up, 8 runs (144 to 145 atoms): 1,254 to 2,030 s each on 16 vCPUs (AMD EPYC, Intel Xeon).", "PBEsol single points without a core hole and with each, in VASP, from a semilocal warm-up, 5 runs (144 to 145 atoms): 185 to 828 s each on 16 vCPUs (AMD EPYC, Intel Xeon).", "PBEsol single point without a core hole, in VASP, from a semilocal warm-up (144 atoms): 222 s on 16 vCPUs (AMD EPYC)."]}